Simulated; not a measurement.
{"material": "PbZr₀.₂₅Sn₀.₇₅O₃/BaHf₀.₇₅Ti₀.₂₅O₃ on BaHf₀.₇₅Ti₀.₂₅O₃(001)", "family": "junctions of perovskite oxides", "design": {"substrate": "BaHf0.75Ti0.25O3", "face": "001", "first": "PbZr0.25Sn0.75O3", "second": "BaHf0.75Ti0.25O3"}, "junction": "PbZr₀.₂₅Sn₀.₇₅O₃/BaHf₀.₇₅Ti₀.₂₅O₃ on BaHf₀.₇₅Ti₀.₂₅O₃(001)", "structure": "perovskite", "substrate": "BaHf₀.₇₅Ti₀.₂₅O₃", "face": "(001)", "method": {"program": "dft", "version": "0.2.0 for most permittivities and relaxations of superlattices", "settings": "PAW at 520 eV. Each layer is relaxed in r²SCAN as a strained bulk crystal. Its band edges are those of a dielectric-dependent hybrid, which is PBE0 with its share of exact exchange set once to the inverse of the layer's electronic permittivity in r²SCAN. r²SCAN adds the shifts from a finer k-mesh and from spin–orbit coupling. The potentials at the atoms of an r²SCAN superlattice line up the two layers, whose middles are held while the interfaces relax, and the barriers are the mean of its two interfaces'."}, "check_against_measurements": {"summary": "The barrier for holes was compared with five measured junctions (Schafranek et al., 2011; Treske et al., 2015; Baniecki et al., 2017; Kim et al., 2019; Hoffmann et al., 2026), which are too few for a verdict. Two of the five are photoemission values that their authors think 0.3 and 0.4 eV too small, and two more junctions were left out since laboratories disagree. Its mean error was 0.58 eV in a value, more than the measured values' mean size of 0.34 eV, and 0.43 eV in a change between two junctions, which beats predicting no change (0.73 eV) only through one of the five. Two barriers calculated as 1.1 eV were measured as 0.16 and 0.30 eV, and one calculated as −0.54 eV as 0.15 eV. HSE06, which hadn't been chosen beforehand, did better on the same five, with 0.37 eV in a value and 0.16 eV in a change. The barrier for electrons did worse than predicting no change, with a mean error of 1.2 eV on six junctions, whose values were derived from valence offsets and gaps, or from tunnelling fits that their authors call underestimates (Kim et al., 2017 and 2019; Cho et al., 2021). Alloys and the gaps are unchecked.", "properties": {"barrier for holes": {"bar": "missed, with too few cases, an error in a change of 0.43 eV, against a bar of 0.35 and 0.73 for predicting no change, and an error in a value of 0.58 eV, against a bar of 0.17", "least_change_taken_as_resolved": "0.75 eV"}}, "failed": {"barrier for electrons": "an error in a change of 0.83 eV, against a bar of 0.13 and 0.27 for predicting no change"}}, "warnings": "An alloy is one small ordered cell, the interfaces are undoped, and the atoms don't vibrate. Whether a layer could be grown, or would relax its strain, separate or take another structure, is untested. Each bulk layer keeps a centre of inversion, so a ferroelectric is calculated unpolarised. The superlattice's free planes can polarise. In five junctions with a titanate, barring their moves in the plane changed the r²SCAN line-up by up to 0.05 eV. Relaxed in the DFT code's r²SCAN, eleven alloys' lattice constants lay from 0.1% below to 0.8% above the interpolated ones, so an alloy's strains can be out by that much. Two B cations in equal amounts are in rock-salt order, whose gap may be far from a random alloy's. The layers share an AO plane at one interface and a BO₂ plane at the other, and the barriers are the mean of the two. Those planes leave no charge even where the cations' valences differ, so any electron gas is left out.", "definitions": "The barrier for electrons is the second layer's conduction edge less the first's, and that for holes is the first's valence edge less the second's. Of the four methods, the last is the result, and the only one that the check against measurements speaks of. The substrate only sets the lattice in the plane. Strain is positive under tension, against a lattice that in an alloy is interpolated linearly between calculated ones.", "barriers_from_the_first_layer_into_the_second_eV": {"r²SCAN": {"electrons": -0.473, "holes": 0.454}, "HSE06": {"electrons": -0.193, "holes": 0.644}, "dielectric-dependent hybrid": {"electrons": -0.111, "holes": 0.798}, "that hybrid with spin–orbit coupling": {"electrons": 0.223, "holes": 0.778}}, "calculated_alignment": "straddling (type I)", "layers": [{"material": "PbZr₀.₂₅Sn₀.₇₅O₃", "is_an_ordered_model_of_an_alloy": true, "strains_along_the_cell_vectors_in_the_plane_percent": [1.07, 1.07], "principal_strains_in_the_plane_percent": [1.07, 1.07], "strain_along_the_growth_percent": -1.24, "mean_bonds_A": {"Zr–O": 2.097, "Sn–O": 2.075}, "mean_B_O_B_angles_degrees": {"in the plane": 161.7, "across the plane": 158.2}, "electronic_permittivity_r2scan": 5.62, "share_of_exact_exchange": 0.178, "orbitals_of_the_edges_r2scan": {"valence": {"O 2s": 0.006, "O 2p": 0.77, "Sn 5p": 0.005, "Pb 6s": 0.21}, "conduction": {"O 2s": 0.136, "O 2p": 0.075, "Zr 4d": 0.015, "Pb 6p": 0.765}}, "gap_eV": {"r²SCAN": 2.916, "HSE06": 3.553, "dielectric-dependent hybrid": 3.729, "that hybrid with spin–orbit coupling": 3.408}, "structure_before_relaxing_A": {"symbols": ["O", "O", "O", "O", "O", "O", "O", "O", "O", "O", "O", "O", "Zr", "Sn", "Sn", "Sn", "Pb", "Pb", "Pb", "Pb"], "cell": [[5.843, 0.0, 0.0], [0.0, 5.843, 0.0], [0.0, 0.0, 8.122842]], "positions": [[1.314675, 1.606825, -0.203085], [4.236175, 1.314675, 0.203085], [1.606825, 4.528325, -0.203085], [4.528325, 4.236175, 0.203085], [0.29213, 0.0, 2.030711], [2.62937, 2.9215, 2.030711], [1.314675, 1.606825, 4.264506], [4.236175, 1.314675, 3.858336], [1.606825, 4.528325, 4.264506], [4.528325, 4.236175, 3.858336], [-0.29213, 0.0, 6.092132], [3.21363, 2.9215, 6.092132], [0.0, 0.0, 0.0], [2.9215, 2.9215, 0.0], [0.0, 0.0, 4.061421], [2.9215, 2.9215, 4.061421], [2.9215, 0.0, 2.030711], [0.0, 2.9215, 2.030711], [2.9215, 0.0, 6.092132], [0.0, 2.9215, 6.092132]]}, "structure_after_relaxing_A": {"symbols": ["O", "O", "O", "O", "O", "O", "O", "O", "O", "O", "O", "O", "Zr", "Sn", "Sn", "Sn", "Pb", "Pb", "Pb", "Pb"], "cell": [[5.843, 0.0, 0.0], [0.0, 5.843, 0.0], [-0.008307, 0.000258, 8.073484]], "positions": [[1.46798, 1.472614, 7.762563], [4.365279, 1.470918, 0.311564], [1.469414, 4.37234, 7.76192], [4.366712, 4.370644, 0.310921], [0.356412, 0.000801, 2.044917], [2.49929, 2.928117, 2.032479], [1.458968, 1.462512, 4.389132], [4.373257, 1.460258, 3.683549], [1.461436, 4.383, 4.389935], [4.375725, 4.380746, 3.684352], [5.478281, -0.000543, 6.028567], [3.335403, 2.915141, 6.041005], [0.0, -0.0, 0.0], [2.9215, 2.9215, 0.0], [-0.004154, 0.000129, 4.036742], [2.917346, 2.921629, 4.036742], [3.027272, -0.006912, 2.028133], [-0.095741, 2.918683, 2.029781], [2.807421, 0.00717, 6.045351], [0.087434, 2.924575, 6.043703]]}}, {"material": "BaHf₀.₇₅Ti₀.₂₅O₃", "is_an_ordered_model_of_an_alloy": true, "strains_along_the_cell_vectors_in_the_plane_percent": [0.0, 0.0], "principal_strains_in_the_plane_percent": [-0.0, -0.0], "strain_along_the_growth_percent": 0.01, "mean_bonds_A": {"Hf–O": 2.085, "Ti–O": 2.008}, "mean_B_O_B_angles_degrees": {"in the plane": 179.8, "across the plane": 179.9}, "electronic_permittivity_r2scan": 4.68, "share_of_exact_exchange": 0.214, "orbitals_of_the_edges_r2scan": {"valence": {"O 2p": 0.998}, "conduction": {"O 2p": 0.019, "Hf 5d": 0.224, "Ti 3d": 0.755}}, "gap_eV": {"r²SCAN": 2.897, "HSE06": 4.004, "dielectric-dependent hybrid": 4.417, "that hybrid with spin–orbit coupling": 4.409}, "structure_before_relaxing_A": {"symbols": ["O", "O", "O", "O", "O", "O", "O", "O", "O", "O", "O", "O", "Hf", "Hf", "Hf", "Ti", "Ba", "Ba", "Ba", "Ba"], "cell": [[5.843, 0.0, 0.0], [0.0, 5.843, 0.0], [0.0, 0.0, 8.263]], "positions": [[1.314675, 1.606825, -0.206581], [4.236175, 1.314675, 0.206581], [1.606825, 4.528325, -0.206581], [4.528325, 4.236175, 0.206581], [0.292141, 0.0, 2.06575], [2.629359, 2.9215, 2.06575], [1.314675, 1.606825, 4.338081], [4.236175, 1.314675, 3.924919], [1.606825, 4.528325, 4.338081], [4.528325, 4.236175, 3.924919], [-0.292141, 0.0, 6.19725], [3.213641, 2.9215, 6.19725], [0.0, 0.0, 0.0], [2.9215, 2.9215, 0.0], [0.0, 0.0, 4.1315], [2.9215, 2.9215, 4.1315], [2.9215, 0.0, 2.06575], [0.0, 2.9215, 2.06575], [2.9215, 0.0, 6.19725], [0.0, 2.9215, 6.19725]]}, "structure_after_relaxing_A": {"symbols": ["O", "O", "O", "O", "O", "O", "O", "O", "O", "O", "O", "O", "Hf", "Hf", "Hf", "Ti", "Ba", "Ba", "Ba", "Ba"], "cell": [[5.843, 0.0, 0.0], [0.0, 5.843, 0.0], [-6.9e-05, -0.000349, 8.263561]], "positions": [[1.458424, 1.467045, 8.261799], [4.375607, 1.458491, 0.001589], [1.467325, 4.384161, 8.261972], [4.384508, 4.375606, 0.001761], [0.002204, 5.1e-05, 2.077372], [2.919482, 2.921322, 2.136719], [1.497792, 1.496287, 4.133217], [4.346505, 1.497651, 4.130466], [1.496426, 4.345, 4.133095], [4.34514, 4.346364, 4.130344], [5.840727, -0.0004, 6.186189], [2.923449, 2.92133, 6.126841], [0.0, -0.0, -0.0], [2.9215, 2.9215, -0.0], [-3.4e-05, -0.000174, 4.13178], [2.921466, 2.921326, 4.13178], [2.921474, -9.9e-05, 2.10459], [-4.5e-05, 2.921381, 2.104589], [2.921458, -0.000249, 6.158971], [-2.3e-05, 2.92127, 6.158972]]}}], "superlattice": {"thicknesses_A": {"BaHf₀.₇₅Ti₀.₂₅O₃": 22.7, "PbZr₀.₂₅Sn₀.₇₅O₃": 26.2}, "atoms_held": [1, 3, 6, 8, 11, 14, 17, 20, 23, 26, 29, 31, 34, 36, 39, 42, 45, 48, 51, 53, 56, 59, 63, 66, 70, 73, 76, 79, 82, 85, 89, 92, 95, 98, 102, 105, 108, 111, 115, 118], "structure_before_relaxing_A": {"symbols": ["O", "O", "O", "O", "O", "O", "O", "O", "O", "O", "O", "O", "O", "O", "O", "O", "O", "O", "O", "O", "O", "O", "O", "O", "O", "O", "O", "O", "O", "O", "O", "O", "O", "Hf", "Hf", "Hf", "Hf", "Hf", "Hf", "Hf", "Hf", "Ti", "Ti", "Ti", "Ba", "Ba", "Ba", "Ba", "Ba", "Ba", "Ba", "Ba", "Ba", "Ba", "Ba", "O", "O", "O", "O", "O", "O", "O", "O", "O", "O", "O", "O", "O", "O", "O", "O", "O", "O", "O", "O", "O", "O", "O", "O", "O", "O", "O", "O", "O", "O", "O", "O", "O", "O", "O", "O", "O", "O", "O", "Zr", "Zr", "Zr", "Sn", "Sn", "Sn", "Sn", "Sn", "Sn", "Sn", "Sn", "Sn", "Sn", "Pb", "Pb", "Pb", "Pb", "Pb", "Pb", "Pb", "Pb", "Pb", "Pb", "Pb", "Pb", "Pb"], "cell": [[5.843, 0.0, 0.0], [0.0, 5.843, 0.0], [-0.027188, -0.000121, 48.963616]], "positions": [[1.431305, 1.467273, 48.961854], [1.458424, 1.467045, 8.261799], [1.458355, 1.466696, 16.52536], [4.375538, 1.458142, 8.26515], [4.375469, 1.457793, 16.528711], [1.440206, 4.384389, 48.962027], [1.467325, 4.384161, 8.261972], [1.467256, 4.383812, 16.525533], [4.384439, 4.375257, 8.265322], [4.38437, 4.374908, 16.528883], [0.002204, 5.1e-05, 2.077372], [0.002135, 5.842702, 10.340933], [0.002066, 5.842353, 18.604494], [2.919482, 2.921322, 2.136719], [2.919413, 2.920973, 10.40028], [2.919344, 2.920624, 18.663841], [1.497792, 1.496287, 4.133217], [1.497723, 1.495938, 12.396778], [1.497654, 1.495589, 20.660339], [4.346505, 1.497651, 4.130466], [4.346436, 1.497302, 12.394027], [4.346367, 1.496953, 20.657588], [1.496426, 4.345, 4.133095], [1.496357, 4.344651, 12.396656], [1.496288, 4.344302, 20.660217], [4.34514, 4.346364, 4.130344], [4.345071, 4.346015, 12.393905], [4.345002, 4.345666, 20.657466], [-0.002273, 5.8426, 6.186189], [-0.002342, 5.842251, 14.44975], [2.923449, 2.92133, 6.126841], [2.92338, 2.920981, 14.390402], [2.923311, 2.920632, 22.653963], [-0.0, -0.0, 0.0], [-6.9e-05, 5.842651, 8.263561], [-0.000138, 5.842302, 16.527122], [2.921431, 2.921151, 8.263561], [2.921362, 2.920802, 16.527122], [-3.4e-05, 5.842826, 4.13178], [-0.000103, 5.842477, 12.395341], [-0.000172, 5.842128, 20.658902], [2.921466, 2.921326, 4.13178], [2.921397, 2.920977, 12.395341], [2.921328, 2.920628, 20.658902], [2.921474, 5.842901, 2.10459], [2.921405, 5.842552, 10.368151], [2.921336, 5.842203, 18.631712], [-4.5e-05, 2.921381, 2.104589], [-0.000114, 2.921032, 10.36815], [-0.000183, 2.920683, 18.631711], [2.921458, 5.842751, 6.158971], [2.921389, 5.842402, 14.422532], [-2.3e-05, 2.92127, 6.158972], [-9.2e-05, 2.920921, 14.422533], [-0.000161, 2.920572, 22.686094], [1.474021, 1.471461, 24.432243], [1.465714, 1.471719, 32.505727], [1.457407, 1.471977, 40.579211], [4.363013, 1.470023, 25.054728], [4.354706, 1.470281, 33.128212], [4.346399, 1.470539, 41.201696], [4.365279, 1.470918, 0.311564], [1.475455, 4.371187, 24.4316], [1.467148, 4.371445, 32.505084], [1.458841, 4.371703, 40.578568], [4.364446, 4.369749, 25.054085], [4.356139, 4.370007, 33.127569], [4.347832, 4.370265, 41.201053], [4.366712, 4.370644, 0.310921], [0.354146, 5.842906, 26.788081], [0.345839, 0.000164, 34.861565], [0.337532, 0.000422, 42.935049], [2.497024, 2.927222, 26.775643], [2.488717, 2.92748, 34.849127], [2.48041, 2.927738, 42.922611], [1.456702, 1.461617, 29.132296], [1.448395, 1.461875, 37.20578], [1.440088, 1.462133, 45.279264], [4.370991, 1.459363, 28.426713], [4.362684, 1.459621, 36.500197], [4.354377, 1.459879, 44.573681], [1.45917, 4.382105, 29.133099], [1.450863, 4.382363, 37.206583], [1.442556, 4.382621, 45.280067], [4.373459, 4.379851, 28.427516], [4.365152, 4.380109, 36.501], [4.356845, 4.380367, 44.574484], [5.484322, 5.841304, 22.698247], [5.476015, 5.841562, 30.771731], [5.467708, 5.84182, 38.845215], [5.459401, 5.842078, 46.918699], [3.333137, 2.914246, 30.784169], [3.32483, 2.914504, 38.857653], [3.316523, 2.914762, 46.931137], [-0.002266, 5.842105, 24.743164], [-0.010573, 5.842363, 32.816648], [-0.01888, 5.842621, 40.890132], [2.919234, 2.920605, 24.743164], [2.910927, 2.920863, 32.816648], [2.90262, 2.921121, 40.890132], [2.9215, 2.9215, 0.0], [-0.00642, 5.842234, 28.779906], [-0.014727, 5.842492, 36.85339], [-0.023034, 5.84275, 44.926874], [2.91508, 2.920734, 28.779906], [2.906773, 2.920992, 36.85339], [2.898466, 2.92125, 44.926874], [3.025006, 5.835193, 26.771297], [3.016699, 5.835451, 34.844781], [3.008392, 5.835709, 42.918265], [5.744993, 2.917788, 26.772945], [5.736686, 2.918046, 34.846429], [5.728379, 2.918304, 42.919913], [2.813462, 0.006017, 22.715031], [2.805155, 0.006275, 30.788515], [2.796848, 0.006533, 38.861999], [2.788541, 0.006791, 46.935483], [0.085168, 2.92368, 30.786867], [0.076861, 2.923938, 38.860351], [0.068554, 2.924196, 46.933835]]}, "structure_after_relaxing_A": {"symbols": ["O", "O", "O", "O", "O", "O", "O", "O", "O", "O", "O", "O", "O", "O", "O", "O", "O", "O", "O", "O", "O", "O", "O", "O", "O", "O", "O", "O", "O", "O", "O", "O", "O", "Hf", "Hf", "Hf", "Hf", "Hf", "Hf", "Hf", "Hf", "Ti", "Ti", "Ti", "Ba", "Ba", "Ba", "Ba", "Ba", "Ba", "Ba", "Ba", "Ba", "Ba", "Ba", "O", "O", "O", "O", "O", "O", "O", "O", "O", "O", "O", "O", "O", "O", "O", "O", "O", "O", "O", "O", "O", "O", "O", "O", "O", "O", "O", "O", "O", "O", "O", "O", "O", "O", "O", "O", "O", "O", "O", "Zr", "Zr", "Zr", "Sn", "Sn", "Sn", "Sn", "Sn", "Sn", "Sn", "Sn", "Sn", "Sn", "Pb", "Pb", "Pb", "Pb", "Pb", "Pb", "Pb", "Pb", "Pb", "Pb", "Pb", "Pb", "Pb"], "cell": [[5.843, 0.0, 0.0], [0.0, 5.843, 0.0], [-0.027188, -0.000121, 48.963616]], "positions": [[1.514596, 1.39093, 48.886662], [1.458424, 1.467045, 8.261799], [1.466653, 1.457265, 16.508862], [4.375538, 1.458142, 8.26515], [4.38214, 1.463341, 16.534821], [1.382328, 4.292817, 48.888788], [1.467325, 4.384161, 8.261972], [1.459135, 4.371888, 16.501285], [4.384439, 4.375257, 8.265322], [4.377723, 4.377767, 16.530061], [0.116889, -0.00667, 2.087495], [0.002135, 5.842702, 10.340933], [0.031977, 5.818096, 18.590516], [2.830585, 2.91978, 2.167318], [2.919413, 2.920973, 10.40028], [2.879441, 2.904686, 18.646748], [1.505746, 1.50001, 4.185999], [1.497723, 1.495938, 12.396778], [1.488891, 1.439537, 20.69469], [4.35646, 1.486761, 4.116746], [4.346436, 1.497302, 12.394027], [4.339077, 1.443801, 20.575384], [1.509071, 4.34141, 4.186801], [1.496357, 4.344651, 12.396656], [1.492177, 4.290623, 20.654636], [4.360261, 4.347251, 4.117334], [4.345071, 4.346015, 12.393905], [4.346733, 4.286318, 20.550444], [-0.00875, 5.841205, 6.193479], [-0.002342, 5.842251, 14.44975], [2.944133, 2.920407, 6.134496], [2.92338, 2.920981, 14.390402], [3.061048, 2.779272, 22.604483], [-0.028268, 0.019399, 0.021015], [-6.9e-05, 5.842651, 8.263561], [0.002024, 5.840061, 16.522361], [2.921431, 2.921151, 8.263561], [2.918678, 2.92398, 16.505233], [-0.01307, 5.845684, 4.140623], [-0.000103, 5.842477, 12.395341], [0.011495, 5.8744, 20.648786], [2.882427, 2.924014, 4.149097], [2.921397, 2.920977, 12.395341], [2.948758, 3.029811, 20.59899], [2.917438, 5.845474, 2.125104], [2.921405, 5.842552, 10.368151], [2.925047, 5.879455, 18.618197], [-0.00992, 2.930659, 2.127206], [-0.000114, 2.921032, 10.36815], [0.00696, 2.920505, 18.60258], [2.919925, 5.843508, 6.164103], [2.921389, 5.842402, 14.422532], [-0.013372, 2.921809, 6.163623], [-9.2e-05, 2.920921, 14.422533], [0.012353, 2.969698, 22.650413], [1.458955, 1.484381, 24.514549], [1.465714, 1.471719, 32.505727], [1.436941, 1.478442, 40.602129], [4.275682, 1.384412, 24.838373], [4.354706, 1.470281, 33.128212], [4.276142, 1.382051, 41.165678], [4.394373, 1.466899, 0.196124], [1.473897, 4.375364, 24.555097], [1.467148, 4.371445, 32.505084], [1.487858, 4.382107, 40.597102], [4.471996, 4.249977, 24.909314], [4.356139, 4.370007, 33.127569], [4.433742, 4.271766, 41.172748], [4.375971, 4.374492, 0.187885], [0.26144, 5.725769, 26.794254], [0.345839, 0.000164, 34.861565], [0.282015, -0.136058, 42.941267], [2.620449, 2.731159, 26.761027], [2.488717, 2.92748, 34.849127], [2.558653, 2.735787, 42.923954], [1.445863, 1.459603, 29.084871], [1.448395, 1.461875, 37.20578], [1.493277, 1.387598, 45.21419], [4.275016, 1.350969, 28.491626], [4.362684, 1.459621, 36.500197], [4.291773, 1.370953, 44.687708], [1.462356, 4.36477, 29.066822], [1.450863, 4.382363, 37.206583], [1.383091, 4.300401, 45.211492], [4.480632, 4.25961, 28.498719], [4.365152, 4.380109, 36.501], [4.429508, 4.275673, 44.700836], [5.619672, 5.816169, 22.672746], [5.493793, 5.757613, 30.774657], [5.467708, 5.84182, 38.845215], [5.571191, 5.701991, 46.935727], [3.304492, 2.768782, 30.786998], [3.32483, 2.914504, 38.857653], [3.18576, 2.734793, 46.963545], [0.047382, 5.857763, 24.731445], [-0.010573, 5.842363, 32.816648], [-0.033807, 5.852914, 40.879689], [2.906028, 2.97099, 24.706019], [2.910927, 2.920863, 32.816648], [2.912673, 2.929671, 40.877298], [2.942438, 2.935015, 0.062061], [-0.018969, 5.864627, 28.789202], [-0.014727, 5.842492, 36.85339], [-0.011915, 5.862404, 44.936174], [2.930161, 2.951603, 28.782824], [2.906773, 2.920992, 36.85339], [2.88412, 2.95003, 44.942024], [2.982611, 6.124505, 26.720716], [3.016699, 5.835451, 34.844781], [2.955529, 6.096098, 42.9422], [5.781072, 3.158992, 26.752482], [5.736686, 2.918046, 34.846429], [5.74376, 3.130734, 42.948657], [2.986563, 0.372171, 22.594871], [2.829244, 0.20476, 30.767941], [2.796848, 0.006533, 38.861999], [2.84771, 0.287748, 46.967277], [0.091576, 3.069611, 30.761808], [0.076861, 2.923938, 38.860351], [0.009248, 3.178061, 46.969097]]}}, "run_times": ["r²SCAN relaxation of a strained layer in the DFT code, 4 runs (20 atoms): 39 to 215 s each on 16 vCPUs (AMD EPYC, Intel Xeon).", "r²SCAN bands and permittivity of a strained layer in the DFT code, 2 runs (20 atoms): 111 to 131 s each on 16 vCPUs (AMD EPYC).", "r²SCAN, HSE06, dielectric-dependent hybrid and spin–orbit levels of a strained layer in the DFT code, 2 runs (20 atoms): 184 to 275 s each on 16 vCPUs (AMD EPYC).", "r²SCAN relaxation of the superlattice (120 atoms): 519 s on 16 vCPUs (Intel Xeon)."]}